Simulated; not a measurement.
{"film": "amorphous In–Ga–Zn oxide (In:Ga:Zn = 2:1:1)", "defect": "one H in an oxygen vacancy", "method": "Plane-wave PAW DFT in VASP 6.6.1, with the potentials In_d, Ga_d_GW, Zn, O and H, at 450 eV, in a periodic amorphous cell of about 72 metal atoms, made self-consistent at the one k-point (¼, ¼, ¼). Each run begins with a rough one in PBEsol, which in a charged cell gives a BRMIX warning, as it starts from neutral atoms. Every run is a single point at a structure that r²SCAN relaxed in our DFT code, in a cell that a learned potential had quenched. A defect's structure is a minimum from a search about one site. It needn't be the lowest there, nor its charge the stable one. The cell has one defect for about 100 O, and a uniform background cancels any charge. Its O are matched to the perfect film's by the least movement, which also names any vacant site, and a distance from the defect is from the nearest of that site and its H. r²SCAN and LAK are meta-GGAs, and HSE06 is a screened hybrid. A quadrupole coupling, as NMR sees it, is C_Q = eQV_zz/h, where V_zz is the largest principal value in size of the electric field gradient at the nucleus, with the atoms at rest and no spin. η is that tensor's asymmetry, from 0 to 1, and near 1 the sign of C_Q means little. Q is 2.85783 for ²H, −25.58 for ¹⁷O, 772 for ¹¹⁵In, 107 for ⁷¹Ga and 122 for ⁶⁷Zn, in mb (Pyykkö, Mol. Phys. 116, 1328, 2018), the last good to 8%. The cores are frozen, so their polarisation is left out. The atoms described are any H, any hydroxyl's O, the nearest metal to any H on metal and, where electrons are trapped, the nearby metal or pair of metals whose spheres gain most s electrons in r²SCAN. Beside an H, those must also match the metals that hold the electrons in our DFT code. If that leaves no O or no metal, the most changed one is added, which is that within 4 Å whose 1s level the defect moves most, up or down. In, Ga and Zn count as bonded to O within 2.65, 2.35 and 2.5 Å, and to H within 2.45, 2.2 and 2.25, and H to O within 1.3.", "film's_making": "The film is modelled by 8 cubic, periodic and stoichiometric cells of 171 atoms, with no surface and no hydrogen of their own. A learned potential cooled each from a melt, at 10 K/ps from 1,900 to 700 K, at no pressure. r²SCAN relaxed the cells to zero pressure, though a cube keeps a shear stress of about 1 GPa, and aged them: it put a vacancy (neutral, and +2) or a proton at each O, or a hydride beside each metal atom, relaxed, undid that and relaxed again, and kept any form that was over 0.04 eV lower with no O–O or metal–metal bond. A wider search can still find lower ones. A sputtered or ALD film isn't made so, and its structure may differ.", "known_errors": "Against PySCF's r²SCAN with all electrons in 11 small molecules, the gradients at In, Ga and Zn were on average 10 to 12% too small with the usual potentials, and 2 to 4% with semicore ones, which free the next s and p shells. With either they were about 4% too small at O, and 3% too large at H. In four cells of amorphous InGaZnO₄, semicore potentials raised In's by 10%, Ga's by 9% and Zn's by 4%. No value here is corrected for that. In five defects' cells with the usual potentials, a cutoff of 600 eV or four k-points moved an element's in r²SCAN by under 1% on average. No larger cell was tried, and no second code has repeated a film.", "lab_check": "Against seven measured couplings of Zn, Ga and O in crystalline oxides and hydroxides, r²SCAN's median miss was 20%, which misses our bar of 15%, LAK's 20% and HSE06's 18%. r²SCAN's were 20 to 26% too small at three Ga, 43% at the one Zn, and up to 17% too large at three O. With semicore potentials, which we tried afterwards, its median miss was 18%. We found none at In or H, or in a film.", "series": "Quadrupole couplings: single H atoms in oxygen vacancies in amorphous In–Ga–Zn oxide (In:Ga:Zn = 2:1:1)", "cell": {"name": "cell 4, site 79, from a later search", "atoms_with_no_defect": "In36 Ga18 Zn18 O99", "side_Å": 13.0, "film's_density_g/cm³": 6.1}, "charge": "−1", "hydrogen_is": "H on metal", "metals_about_the_vacant_site_in_the_perfect_film": "In2Ga", "atoms_within_4_Å_of_the_defect_or_described_below,_by_their_numbers_in_this_cell,_xyz_in_Å": "the vacant site: -0.10 1.43 0.58; H 170: 0.00 0.00 0.00; Ga 42: 0.75 0.74 -1.21; In 12: -0.56 0.15 2.02; In 29: -1.03 3.08 1.41; O 98: 1.14 -0.75 -2.21; O 95: -2.37 -0.45 0.97; O 142: -0.07 2.20 -1.91; Zn 61: 2.40 1.90 1.40; Zn 54: -2.24 -1.30 -0.70; O 99: 2.46 1.16 -0.50; O 146: 1.16 3.35 2.19; O 156: 1.69 0.00 2.35; O 167: -0.96 -2.45 -1.63; O 80: 0.93 -2.76 1.07; O 81: -2.50 0.20 -1.94; O 90: -0.49 1.57 3.74; Zn 56: -3.05 1.64 -0.64; In 22: 0.98 -3.05 -0.99; O 127: -3.03 3.08 0.71; Zn 62: -0.39 -1.34 -3.27; O 93: 3.07 -1.92 -0.32; O 155: -0.72 5.12 0.43; Ga 52: 0.71 2.96 3.91; Ga 46: 3.63 -0.24 -0.91; O 164: -0.95 -1.48 3.34; In 26: -1.24 4.41 -1.48; In 6: 2.73 -1.95 1.95; O 114: 3.16 3.70 0.48; In 35: -1.66 1.57 -3.27", "about_this_form": ["In r²SCAN this form's highest filled level lies over the conduction edge or within 0.3 eV of it, so in a larger cell the band may take its electrons.", "Its H is bonded as at charge +1, and metals nearby trap the two further electrons. Except in Ga-rich films with no In, such forms nearly always lie over their site's form at +1 in HSE06, even with the Fermi level at the conduction edge."], "nuclei": [{"nucleus": "²H of atom 170", "is": "an H on metal", "neighbours_(and_how_many_O_each_metal_has)": "Ga at 1.60 Å (3 O), In at 2.10 Å (4 O); nearest O at 2.60 and 2.60 Å", "C_Q_MHz": {"r²SCAN": 0.081, "LAK": 0.084, "HSE06": 0.082}, "η": {"r²SCAN": 0.1, "LAK": 0.11, "HSE06": 0.11}}, {"nucleus": "¹⁷O of atom 90", "is": "the most changed O within 4 Å", "neighbours_(and_how_many_O_each_metal_has)": "Ga at 1.84 Å (4 O), Zn at 1.88 Å (4 O), In at 2.23 Å (4 O)", "from_the_defect_Å": 3.18, "in_the_perfect_film": "Ga at 1.87 Å (4 O), Zn at 1.95 Å (4 O), In at 2.24 Å (5 O), In at 2.63 Å (6 O)", "moved_from_there_Å": 0.28, "in_the_perfect_film_in_r²SCAN": {"C_Q_MHz": 3.88, "η": 0.94}, "C_Q_MHz": {"r²SCAN": 4.37, "LAK": 4.18, "HSE06": 4.39}, "η": {"r²SCAN": 0.81, "LAK": 0.86, "HSE06": 0.89}}, {"nucleus": "⁷¹Ga of atom 42", "is": "the nearest metal to an H on metal", "neighbours": "O at 1.82, 1.84 and 1.90 Å; H at 1.60 Å; nearest metal Ga at 3.06 Å", "from_the_defect_Å": 1.6, "in_the_perfect_film": "O at 1.82, 1.84, 1.87 and 1.90 Å; nearest metal Zn at 3.09 Å", "moved_from_there_Å": 0.33, "in_the_perfect_film_in_r²SCAN": {"C_Q_MHz": 21.0, "η": 0.63}, "C_Q_MHz": {"r²SCAN": -16.0, "LAK": -16.1, "HSE06": -16.8}, "η": {"r²SCAN": 0.82, "LAK": 0.82, "HSE06": 0.81}}, {"nucleus": "¹¹⁵In of atom 29", "is": "a metal with a share of the trapped electrons", "neighbours": "O at 2.12, 2.16, 2.29 and 2.34 Å; nearest metal In at 3.02 Å", "from_the_defect_Å": 2.07, "in_the_perfect_film": "O at 2.05, 2.15, 2.15, 2.19, 2.25 and 2.63 Å; nearest metal Ga at 2.99 Å", "moved_from_there_Å": 0.24, "s_electrons_gained_in_r²SCAN": 0.19, "in_the_perfect_film_in_r²SCAN": {"C_Q_MHz": -210, "η": 0.62}, "C_Q_MHz": {"r²SCAN": 245, "LAK": 250, "HSE06": 265}, "η": {"r²SCAN": 0.41, "LAK": 0.49, "HSE06": 0.47}}, {"nucleus": "¹¹⁵In of atom 12", "is": "a metal with a share of the trapped electrons", "neighbours": "O at 2.13, 2.18, 2.23 and 2.28 Å; H at 2.10 Å; nearest metal In at 3.02 Å", "from_the_defect_Å": 1.98, "in_the_perfect_film": "O at 2.08, 2.10, 2.19, 2.22 and 2.24 Å; nearest metal Zn at 3.31 Å", "moved_from_there_Å": 0.22, "s_electrons_gained_in_r²SCAN": 0.06, "in_the_perfect_film_in_r²SCAN": {"C_Q_MHz": 356, "η": 0.68}, "C_Q_MHz": {"r²SCAN": 198, "LAK": 199, "HSE06": 213}, "η": {"r²SCAN": 0.24, "LAK": 0.32, "HSE06": 0.27}}], "other_atoms_within_4_Å": {"columns": "the atom (and its neighbours), its distance from the defect in Å, C_Q in MHz in the perfect film in r²SCAN, the same here in r²SCAN, LAK and HSE06, and η here in r²SCAN", "rows": ["O 98 (InGaZn2) 2.60 -4.23 -3.38 -3.19 -3.47 0.88", "O 95 (In2Zn) 2.60 4.82 4.96 4.67 5.14 0.48", "O 142 (In3Ga) 2.61 -3.40 -3.73 -3.59 -3.88 0.73", "Zn 61 (5 O) 2.67 4.9 -3.3 -3.5 -3.6 0.75", "Zn 54 (4 O) 2.69 -24.2 -22.3 -22.6 -23.8 0.74", "O 99 (InGa2Zn) 2.76 -2.95 -2.68 -2.61 -2.74 0.84", "O 146 (InGaZn2) 2.80 -0.92 1.53 1.57 1.65 0.40", "O 156 (In2Zn2) 2.89 1.29 1.38 1.29 1.44 0.88", "O 167 (In2Zn2) 3.09 1.67 -1.12 -1.06 -1.31 0.91", "O 80 (In3) 3.10 4.04 5.33 4.89 5.68 0.05", "O 81 (InZn3, was InZn4) 3.17 1.74 1.61 1.48 1.72 0.32", "Zn 56 (4 O) 3.20 24.5 34.4 35.1 34.6 0.16", "In 22 (6 O) 3.36 -242 -259 -258 -274 0.14", "O 127 (In2Zn) 3.37 -5.38 -4.99 -4.61 -5.22 0.64", "Zn 62 (4 O, was 5 O) 3.56 34.0 38.6 39.2 38.7 0.31", "O 93 (In2Ga2) 3.64 2.72 -2.80 -2.71 -2.84 0.75", "O 155 (In2Ga) 3.75 5.89 5.04 4.63 5.35 0.61", "Ga 52 (4 O) 3.75 -19.1 22.3 22.7 23.4 0.83", "Ga 46 (4 O) 3.75 5.9 -5.1 -5.0 -5.2 0.49", "O 164 (In3Zn) 3.78 -2.65 -2.06 -1.90 -2.20 0.84", "In 26 (5 O) 3.80 -285 -300 -297 -316 0.90", "In 6 (6 O) 3.88 -188 -198 -196 -210 0.65", "O 114 (In2Zn2) 3.97 -3.71 -4.02 -3.81 -4.21 0.69", "In 35 (6 O) 3.99 -153 -150 -150 -157 0.31"]}, "run_times": ["r²SCAN ground state, with core levels and field gradients, in VASP, 2 runs (171 atoms): 772 to 851 s each on 16 vCPUs (AMD EPYC, Intel Xeon).", "LAK ground state, with core levels and field gradients, in VASP (171 atoms): 794 s on 16 vCPUs (Intel Xeon).", "HSE06 ground state, with core levels and field gradients, in VASP (171 atoms): 3,660 s on 16 vCPUs (AMD EPYC)."]}